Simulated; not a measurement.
{"formula": "La2Ti2O7", "space_group": "P2_1", "property": "lattice thermal conductivity", "of": {"temperature_K": 600}, "method": {"name": "the phonons' Boltzmann equation with three-phonon, four-phonon and isotope scattering, and wave-like tunnelling between branches, on forces from r²SCAN", "program": "The DFT code, phono3py 4.13 and FourPhonon 1.3, with our own scripts for the force constants", "known_error": "In our tests near 300 K, some in PBEsol, crystals that were too anharmonic for this method or had imaginary modes came out at 0.3 to 4 times the measured value."}, "notes": ["An element's sites are numbered in the order in which the structure lists them.", "Wavevectors q are in the reciprocal axes of the conventional cell.", "The remaining notes are on the crystal's structure and ground state.", "In a wide-gap oxide of Ti, V, Nb, Ta, Mo or W, the gap in r²SCAN is typically 0 to 15% below the measured edge of absorption, by our tests."], "caution": "Some of these results are doubtful; see the notes after them.", "structure": {"cell": {"a": 7.784, "b": 5.564, "c": 13.078, "beta": 98.57}, "sites": [["La", "2a", 0.1474, 0, 0.0819], ["La", "2a", 0.2267, 0.5906, 0.4026], ["La", "2a", 0.2792, 0.0963, 0.6148], ["La", "2a", 0.3505, 0.5429, 0.8894], ["Ti", "2a", 0.0318, 0.5845, 0.6193], ["Ti", "2a", 0.0775, 0.0533, 0.8225], ["Ti", "2a", 0.4168, 0.5491, 0.1741], ["Ti", "2a", 0.4726, 0.0858, 0.379], ["O", "2a", 0.0334, 0.3308, 0.5178], ["O", "2a", 0.0297, 0.8959, 0.686], ["O", "2a", 0.0864, 0.7929, 0.9076], ["O", "2a", 0.1033, 0.3861, 0.7266], ["O", "2a", 0.1216, 0.2734, 0.9303], ["O", "2a", 0.1741, 0.6319, 0.1952], ["O", "2a", 0.2233, 0.0508, 0.3924], ["O", "2a", 0.2733, 0.6612, 0.5932], ["O", "2a", 0.3274, 0.0217, 0.8084], ["O", "2a", 0.3834, 0.2782, 0.1028], ["O", "2a", 0.4033, 0.7633, 0.0611], ["O", "2a", 0.4381, 0.4001, 0.3154], ["O", "2a", 0.476, 0.3302, 0.5197], ["O", "2a", 0.4897, 0.8919, 0.2704]], "relaxed_in": "r²SCAN", "starting_structure": "a measured one from the Crystallography Open Database"}, "values": {"conductivity_W_per_m_K": null}, "ground_state": {"method": "r²SCAN", "program": "dft", "energy_above_hull_meV_per_atom": 0, "magnetic_order": "none"}, "notes_on_the_results": {"notes": ["The conductivity isn't settled, since at 600 K the calculated widths of its phonons are on average 8.1% of their frequencies, and we trust this perturbation theory only up to 8%. The fitted force constants give no imaginary phonon.", "The solution itself came to 1.55 W/(m K), as a mean over directions. That and the figures below may be far off, and count as no values. In our tests, crystals that were too anharmonic mostly came out at 0.4 to 0.9 times their measured conductivities, but CuI at 4 times. The force constants were fitted to the forces in 142 randomly displaced supercells, with Born charges found by perturbation theory with r²SCAN.", "By direction, the solution came to 1.99 W/(m K) along a, 1.59 along b and 1.08 along c.", "The heat capacity is 3.04 MJ/(m³ K). In displacements as large as classical thermal motion's, the cubic forces are 19% of the harmonic ones. The strongest bonds set that figure, which says little of a loosely held atom. Over all the modes, most of which carry little heat, the phonons' widths are on average 8.1% of their frequencies. Four-phonon collisions make 18% of the scattering of those that carry the heat.", "Half of the heat is carried by phonons below 60 cm⁻¹, and nine tenths below 327, in a spectrum that reaches 826. Half is carried by free paths of over 3.3 nm, in modes that hold 0.49% of the heat capacity. Half is carried by phonons that are faster than 2.5 km/s, and half by those that live longer than 1.4 ps. These medians follow whichever modes still carry the heat, so more scattering can raise them.", "By frequency, in steps of 50 cm⁻¹ from zero, the shares of the heat are 34, 33, 6, 8, 4, 4, 3, 2 and 2%, with 5% above 450. By branch, counted from the lowest at each wavevector, the first 6 carry 6, 26, 5, 17, 4 and 2%, and the other 126 together 39%.", "These are the 8 modes with the largest shares of the heat on this mesh of 105 wavevectors, each with its number of equivalent wavevectors, its frequency, speed and lifetime, and their joint share: branch 4 at q = (0, 1/7, 0), ×2, 57 cm⁻¹, 5.8 km/s, 5.9 ps, 11.6%; branch 2 at q = (0, 1/7, 0), ×2, 39 cm⁻¹, 4.3 km/s, 9.9 ps, 10.6%; branch 2 at q = (0, 0, 1/3), ×2, 31 cm⁻¹, 3.4 km/s, 9.9 ps, 7.1%; branch 2 at q = (1/5, 0, 0), ×2, 37 cm⁻¹, 3.7 km/s, 4.0 ps, 3.2%; branch 1 at q = (1/5, 0, 0), ×2, 30 cm⁻¹, 2.9 km/s, 3.8 ps, 1.9%; branch 2 at q = (1/5, 1/7, 0), ×4, 38 cm⁻¹, 2.7 km/s, 2.6 ps, 1.8%; branch 3 at q = (0, 1/7, 1/3), ×4, 48 cm⁻¹, 2.8 km/s, 1.8 ps, 1.5%; branch 2 at q = (1/5, 0, −1/3), ×2, 40 cm⁻¹, 3.2 km/s, 2.2 ps, 1.4%. The modes nearest Γ also stand for the longer waves that the mesh misses, so their shares, and those of the lowest frequencies, depend on the mesh. The four-phonon rates are sampled at random, so the lifetime and share of a mode that is scattered mostly that way can be far off.", "It would be 7% higher without four-phonon scattering, the same with one isotope of each element, and the same by relaxation times, which treat every collision as resisting the flow. Tunnelling between modes gives 71% of it, or 1.1 W/(m K), which is left out of the shares of the heat above. Our own correction for the longest sound waves, which phono3py's mesh samples poorly, gives 6% of the conductivity. In grains of 100 nm, whose walls scatter every phonon, it is 1.49 W/(m K), or 96% as much. That includes 1.1 W/(m K) of tunnelling, which was calculated again with the walls' scattering added to the modes' widths. Of the heat in those grains, tunnelling aside, half is carried below 68 cm⁻¹ and nine tenths below 350, and the lowest three branches carry 34%. With tunnelling, the conductivity within such a grain is 1.97 W/(m K) along a, 1.48 along b and 1.05 along c. Tunnelling isn't calculated again for the mean values without four-phonon scattering and with one isotope of each element, but is held at 1.1 W/(m K).", "By the fitted force constants, the lowest optical mode at Γ is 40 cm⁻¹, with 74% of its kinetic energy on La (68% on La4) and 16% on O; and the lowest mode of the waves that double the cell, at q = (0, 0, 1/2), is 31 cm⁻¹, moving the atoms mostly along b, with 58% of its kinetic energy on La (23% on La2 and 21% on La3), 22% on O and 20% on Ti. Under 40 cm⁻¹ the fit can be off by tens of cm⁻¹, and can hide a weak instability. A mode can be low because its atoms are heavy, so these shares needn't show which atom is held most loosely.", "At 600 K its phonons are strongly damped. Heat then also shifts their frequencies, which is left out, and can change the value by a third or more.", "A separate calculation of its harmonic spectrum, by frozen waves, found no imaginary mode at its own wavevectors."]}, "run_times": {"this_property": ["Drawing of randomly displaced supercells: 10 s on 4 vCPUs (AMD EPYC).", "r²SCAN single point, 146 runs: from 11 s (132 atoms, 2 k-points) to 92 s (220 atoms, 3 k-points) on 16 vCPUs, summing to 74 min.", "r²SCAN DFPT permittivity and Born charges with their ground state (44 atoms, 18 k-points, further k-points of its own for the field's response): 51 s on 16 vCPUs (AMD EPYC).", "phono3py and FourPhonon, phonon Boltzmann transport with three-phonon scattering and randomly sampled four-phonon processes, after a fit of force constants to given forces (44 atoms, 105 three-phonon q-points): 70 min on 16 vCPUs (Intel Xeon).", "Together these used 39 vCPU-hours."]}}